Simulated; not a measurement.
{"material": "amorphous Ge₂₂Sb₁₃S₄₄Se₂₁", "family": "selector and phase-change alloys", "design": {"base": "S", "second": "Ge", "second_percent": 22, "third": "Se", "third_percent": 21, "fourth": "Sb", "fourth_percent": 13}, "nominal_atomic_percent": {"Ge": 22.0, "S": 44.0, "Sb": 13.0, "Se": 21.0}, "method": "One cell of this glass, which learned potentials quenched from the melt and DFT then relaxed. One cell's values scatter about the glass's. The melts were cooled under a load, which was chosen to bring six trial glasses near their measured densities. So fast a quench leaves more disorder than a real glass has, and the composition may really crystallise or unmix. VASP then calculated the cells in r²SCAN+rVV10 at one k-point, without spin. A cell counts as relaxed if no force is over 0.15 eV/Å. A learned potential proposes how the ions follow a strain or a field, and directions in which it slides are pinned. That can leave one cell's modulus a fifth too high. The moduli are Voigt's averages, an upper bound. Neighbours are counted within 0.4 Å of the sum of their covalent radii but not across four-membered rings, and their means are over the atoms. The mean bond length averages each kind of bond's median. The formation energy is from the elements' crystals and molecules, whose runs had their own cutoff and k-meshes, with no correction. The electrons' responses are plain r²SCAN's. The spectrum is of independent electrons on a finer mesh, with the empty bands raised by HSE06's shift. Tauc's line is fitted where α is 100,000 to 400,000 per cm. The index is at 1550 nm, from that spectrum alone. The index leaves out the defects' absorption, below the Tauc gap or under 0.25 eV in r²SCAN. A nearly gapless cell's index can be a fifth from the others'.", "check_against_measurements": {"summary": "Against measurements on chalcogenide films and glasses, this method's mean error, and its root-mean-square error in a change, were: density 3% low and 4% (32 cases, and 1 with no value); Young's modulus 14% low and 20% (32 cases); index 7% high and 11% (18 cases); dielectric constant κ 4% high and 24% (8 cases, and 2 with no value); Tauc gap 22% low and 29% (27 cases). Over amorphous materials of all sorts, they were 1% high and 2% for 50 bond lengths, and 1% high and 13% for 53 coordination numbers. Between like materials the Tauc gap did no better than predicting no change. There were too few cases to judge dielectric constant κ. No formation energy or thermal conductivity was compared.", "properties": {"density": {"bar": "met", "least_change_taken_as_resolved": "10%"}, "Young's modulus": {"bar": "missed, with an error in a change of 20%, against a bar of 13% and 44% for predicting no change", "least_change_taken_as_resolved": "22%"}, "refractive index": {"bar": "missed, with an error in a change of 11%, against a bar of 3.5% and 22% for predicting no change", "least_change_taken_as_resolved": "13%"}, "mean bond length": {"bar": "missed, with an error in a change of 2.7% among films, against a bar of 2% and 22% for predicting no change", "least_change_taken_as_resolved": "4%"}, "mean coordination number": {"bar": "missed, with an error in a change of 13% (15% among films), against a bar of 10% and 69% for predicting no change", "least_change_taken_as_resolved": "17%"}}, "failed": {"Tauc gap, between like materials": "an error in a change of 29%, against a bar of 9% and 24% for predicting no change"}}, "atoms_in_the_cell": {"Ge": 22, "S": 44, "Sb": 12, "Se": 21}, "density_g_per_cm3": 3.455, "youngs_modulus_gpa": 15.695, "mean_coordination": 2.566, "mean_bond_length_angstrom": 2.348, "formation_energy_ev_per_atom": -0.25, "bulk_modulus_gpa": 11.243, "shear_modulus_gpa": 6.192, "failures": [], "structure_from_the_learned_potential": {"cubic_cell_side_angstrom": 14.164, "positions_angstrom": {"Ge": [[3.853, 11.364, 5.919], [12.454, 5.563, 1.521], [5.173, 6.055, 1.892], [2.482, 3.889, 3.026], [0.764, 12.812, 5.004], [6.134, 13.343, 7.588], [3.989, 1.559, 8.687], [5.758, 2.564, 2.668], [10.005, 5.769, 7.033], [13.233, 7.331, 12.712], [11.539, 2.451, 12.078], [10.496, 2.279, 6.187], [4.922, 9.314, 0.348], [5.074, 8.944, 3.839], [8.081, 6.436, 9.753], [6.856, 12.106, 4.429], [0.927, 0.621, 2.44], [12.249, 1.774, 8.644], [12.517, 10.937, 6.544], [11.723, 8.401, 1.436], [8.891, 0.795, 3.172], [11.892, 1.842, 1.458]], "S": [[2.746, 14.119, 9.538], [9.847, 5.181, 9.174], [12.695, 11.988, 11.8], [10.02, 3.865, 12.772], [12.909, 0.051, 2.283], [7.286, 1.945, 4.176], [8.7, 8.588, 9.751], [5.104, 0.86, 1.48], [5.87, 7.302, 0.181], [7.859, 13.023, 6.224], [2.579, 3.131, 7.985], [12.853, 9.194, 13.865], [9.69, 1.501, 1.178], [6.4, 10.922, 0.335], [12.649, 2.69, 6.649], [11.519, 6.77, 11.438], [5.152, 11.333, 7.71], [12.859, 12.984, 5.769], [4.266, 3.268, 4.181], [1.939, 12.088, 6.733], [12.971, 1.879, 13.662], [7.237, 1.686, 13.049], [5.706, 6.811, 3.913], [1.012, 4.42, 4.652], [0.805, 11.586, 3.103], [4.941, 2.771, 10.305], [13.425, 9.469, 5.163], [5.045, 0.97, 6.833], [1.312, 8.546, 7.728], [3.691, 9.483, 2.164], [1.61, 2.496, 1.468], [7.067, 9.88, 4.234], [13.25, 7.292, 2.706], [1.356, 6.408, 4.995], [3.677, 9.499, 12.654], [13.266, 10.723, 8.641], [1.437, 0.73, 4.595], [10.57, 0.701, 4.603], [13.538, 0.057, 9.132], [10.534, 6.544, 0.947], [4.686, 12.614, 4.258], [3.591, 9.194, 5.464], [10.415, 0.611, 11.458], [0.617, 5.298, 8.485]], "Sb": [[10.547, 9.042, 11.34], [2.444, 6.454, 7.245], [8.176, 3.113, 11.274], [7.289, 10.188, 12.296], [4.392, 12.667, 10.626], [2.844, 7.189, 12.43], [11.128, 8.698, 4.685], [4.833, 1.885, 13.36], [2.721, 4.067, 10.267], [11.824, 12.537, 9.576], [10.879, 12.961, 13.119], [13.485, 7.404, 8.657]], "Se": [[0.734, 8.172, 11.254], [12.319, 3.668, 2.899], [10.23, 10.424, 6.435], [9.046, 8.708, 13.413], [4.163, 13.574, 13.012], [8.825, 12.163, 11.687], [12.174, 6.419, 6.421], [2.018, 12.813, 1.704], [12.784, 3.393, 10.299], [13.887, 5.317, 13.779], [8.294, 7.368, 6.518], [7.195, 5.526, 11.728], [10.74, 10.197, 2.471], [2.859, 5.707, 1.564], [9.21, 4.126, 5.53], [3.939, 6.415, 10.166], [8.151, 12.796, 2.574], [6.639, 6.371, 7.853], [6.658, 13.77, 9.832], [6.626, 4.296, 1.308], [9.935, 1.292, 8.284]]}}, "structure_relaxed_by_dft": {"cubic_cell_side_angstrom": 14.334, "positions_angstrom": {"Ge": [[3.884, 11.544, 5.988], [12.573, 5.582, 1.532], [5.195, 6.161, 1.957], [2.514, 3.946, 3.081], [0.818, 13.056, 5.101], [6.144, 13.515, 7.675], [4.02, 1.591, 8.835], [5.823, 2.631, 2.69], [10.139, 5.835, 7.132], [13.416, 7.342, 12.891], [11.638, 2.399, 12.203], [10.623, 2.311, 6.282], [4.997, 9.402, 0.333], [5.123, 9.127, 3.88], [8.262, 6.534, 9.884], [6.909, 12.311, 4.516], [0.929, 0.704, 2.538], [12.385, 1.786, 8.742], [12.675, 11.107, 6.527], [11.834, 8.417, 1.45], [8.991, 0.83, 3.245], [12.031, 1.821, 1.472]], "S": [[2.819, 14.331, 9.79], [10.008, 5.243, 9.284], [12.835, 12.12, 11.818], [10.156, 3.863, 12.901], [13.09, 0.077, 2.359], [7.364, 2.011, 4.198], [8.923, 8.673, 9.903], [5.187, 0.928, 1.469], [5.873, 7.347, 0.183], [7.892, 13.239, 6.317], [2.522, 3.113, 8.184], [12.999, 9.216, 14.049], [9.831, 1.412, 1.217], [6.523, 10.981, 0.322], [12.783, 2.72, 6.746], [11.688, 6.788, 11.624], [5.197, 11.48, 7.782], [13.044, 13.17, 5.777], [4.323, 3.317, 4.211], [1.985, 12.296, 6.835], [13.059, 1.802, 13.81], [7.353, 1.892, 13.281], [5.796, 6.996, 3.941], [1.029, 4.431, 4.708], [0.921, 11.855, 3.185], [5.03, 2.881, 10.371], [13.497, 9.597, 5.133], [4.978, 0.937, 6.937], [1.217, 8.584, 7.734], [3.782, 9.66, 2.167], [1.621, 2.564, 1.521], [7.117, 10.074, 4.298], [13.323, 7.304, 2.77], [1.299, 6.422, 5.059], [3.741, 9.55, 12.807], [13.416, 10.865, 8.634], [1.411, 0.838, 4.718], [10.667, 0.72, 4.696], [13.689, 0.055, 9.185], [10.663, 6.558, 0.904], [4.727, 12.813, 4.34], [3.581, 9.385, 5.473], [10.502, 0.575, 11.529], [0.607, 5.324, 8.587]], "Sb": [[10.708, 9.065, 11.583], [2.402, 6.486, 7.313], [8.274, 3.199, 11.412], [7.429, 10.255, 12.451], [4.498, 12.835, 10.771], [2.931, 7.228, 12.589], [11.158, 8.876, 4.737], [4.93, 1.903, 13.491], [2.793, 4.137, 10.418], [11.987, 12.672, 9.578], [11.016, 13.075, 13.141], [13.609, 7.417, 8.718]], "Se": [[0.766, 8.096, 11.412], [12.418, 3.678, 2.895], [10.357, 10.739, 6.394], [9.11, 8.704, 13.585], [4.543, 13.683, 13.171], [9.003, 12.165, 11.707], [12.309, 6.495, 6.5], [2.151, 13.128, 1.849], [12.913, 3.365, 10.445], [14.076, 5.351, 14.008], [8.43, 7.445, 6.63], [7.355, 5.621, 11.859], [10.797, 10.222, 2.452], [2.879, 5.788, 1.634], [9.363, 4.176, 5.63], [3.972, 6.513, 10.278], [8.24, 12.985, 2.681], [6.778, 6.504, 8.015], [6.718, 13.969, 9.903], [6.634, 4.394, 1.333], [10.067, 1.331, 8.39]]}}, "run_times": ["melt and quench on a learned NEP in LAMMPS, and an anneal on PET-MAD-S 1.6, 6 runs (95 to 101 atoms): 653 to 803 s each on 4 vCPUs (Intel Xeon).", "r²SCAN+rVV10 relaxation in VASP, 6 runs (95 to 101 atoms): 353 to 3,164 s each on 16 vCPUs (AMD EPYC, Intel Xeon).", "r²SCAN response to a field in VASP, 4 runs (95 to 101 atoms): 1,294 to 2,706 s each on 16 vCPUs (AMD EPYC, Intel Xeon).", "r²SCAN+rVV10 force constants in VASP, 3 runs (95 to 101 atoms): 569 to 963 s each on 16 vCPUs (AMD EPYC, Intel Xeon).", "r²SCAN+rVV10 elastic constants in VASP, 5 runs (95 to 101 atoms): 773 to 1,552 s each on 16 vCPUs (AMD EPYC, Intel Xeon).", "HSE06 levels in VASP, 4 runs (95 to 101 atoms): 130 to 666 s each on 16 vCPUs (AMD EPYC, Intel Xeon).", "r²SCAN optical spectrum in VASP, 4 runs (95 to 101 atoms): 372 to 780 s each on 16 vCPUs (AMD EPYC).", "r²SCAN+rVV10 force constants in VASP, with no result: 453 s on 16 vCPUs (Intel Xeon).", "r²SCAN+rVV10 elastic constants in VASP, with no result: 297 s on 16 vCPUs (Intel Xeon)."]}